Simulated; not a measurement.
{"formula": "ZnRu2O6", "space_group": "P4_2/mnm", "property": "refractive index and optical absorption", "method": {"name": "r²SCAN by independent particles, moved to HSE06's gap, without excitons, local fields, phonons or spin–orbit coupling", "program": "dft", "known_error": "We have no test on magnets, and in our tests on 54 other crystals with direct gaps over 1.2 eV, it missed the refractive index measured below the gap by 3% on average."}, "notes": ["The onsets share the error of HSE06's gap. In our one test on a magnet of a 4d or 5d metal HSE06's gap was about 2 eV wider than the measured one, and in 44 magnetic insulators of 3d metals it missed by 0.7 eV on average.", "Coordinates of k are in the reciprocal axes of the conventional cell.", "The remaining notes are on the crystal's structure and ground state.", "r²SCAN can choose the wrong magnetic order, or give one to a crystal that really has none."], "caution": "Some of these results are doubtful; see the notes after them.", "structure": {"cell": {"a": 4.592, "c": 9.074}, "sites": [["Zn", "2a", 0, 0, 0], ["Ru", "4e", 0, 0, 0.3296], ["O", "4f", 0.3165, 0.3165, 0], ["O", "8j", 0.2983, 0.2983, 0.3247]], "relaxed_in": "r²SCAN", "starting_structure": "a guess, made by putting other elements into another crystal's structure, and relaxing or resizing it with learned potentials"}, "values": {"refractive_index_at_long_wavelengths": 3.53, "electronic_permittivity": 12.4, "refractive_index_at_589_nm": 4.55, "refractive_index_at_589_nm_by_polarisation": {"across c": 3.84, "along c": 5.74}, "birefringence_at_long_wavelengths": 0.217, "birefringence_at_589_nm": 1.897, "abbe_number": null, "onset_of_direct_absorption_at_1_per_μm_eV": 1.43, "onset_above_band_gap_eV": 0.01, "onset_of_direct_absorption_at_10_per_μm_eV": 1.61, "direct_absorption_at_589_nm_per_μm": 43, "efficiency_of_an_ideal_solar_cell_0.5_μm_thick_by_direct_absorption_percent": 32.4}, "ground_state": {"method": "r²SCAN", "program": "dft", "energy_above_hull_meV_per_atom": 0, "magnetic_order": "antiferromagnetic"}, "notes_on_the_results": {"notes": ["Every transition is moved up by 1.09 eV, which makes the least direct gap 1.42 eV, as in HSE06. That is also its band gap.", "The transition across r²SCAN's least direct gap, at a point near k = (0.39, 0.39, 0.5), is weak: its Kane energy 2|p|²/m is 0.02 eV, as a mean over polarisations (0.03 across c and 0.00 along c). No transition at that point up to 3.0 eV higher has a mean Kane energy of 1 eV.", "Some polarisation reaches 1 per μm at 1.42 eV, and at 1.62 eV all of them do, a spread of 0.20 eV. By axis, it is first reached at 1.42 eV across c and 1.62 eV along c.", "Up to 8 eV, the mean ε₂, smoothed, has a peak of 18 at 2.5 eV.", "Light of 589 nm lies above the direct gap, so the index there is the real part of a complex one, which we haven't tested and which can change fast with the wavelength. The mean index doesn't rise from 656 nm to 486, where it is 4.54 and 3.83, so it has no Abbe number.", "Sunlight (AM1.5G) offers 32.0 mA/cm² above the band gap of 1.42 eV, of which a film 500 nm thick on a mirror, with no reflection at its front, absorbs 31.3. With only the radiative loss of a perfect absorber with that gap, a film's efficiency would be 32.4%. That is as uncertain as the absorption near the edge.", "The shift exceeds the gap that it corrects, so the strength of the absorption near the edge is uncertain. Where that absorption is strong, the index is uncertain too, even at long wavelengths. In a magnet one shift for all transitions is crude, and those within an ion's own shell, which colour many such crystals, are missing.", "HSE06 can hold up moments and open a false gap in a compound of a 4d or 5d metal that is really a metal, as many ruthenates and molybdates are.", "The remaining notes are on the crystal's structure and ground state.", "Without a U, the gap in r²SCAN of a compound with moments on an open d shell can be several times too narrow.", "The ground state leaves out spin–orbit coupling, which is strong on Ru, and can change or remove the moments, and with them the order and any gap."]}, "run_times": {"this_property": ["HSE06 single point with band energies (18 atoms, 75 k-points, bands at 8 k-points, spin-polarised): 59 s on 16 vCPUs (AMD EPYC).", "r²SCAN single point with independent-particle optics, 2 runs (18 atoms, 192 k-points, spin-polarised): 1.8 min (1 k-point for the optics, 41 empty bands) and 24 min (66 empty bands) on 4 vCPUs (AMD EPYC).", "Together these used 2.0 vCPU-hours."]}}